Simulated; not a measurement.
{"series": "Responses to fields and strains: Hf0.5Zr0.5O2 with 2 X on cation sites, 1 Ti on cation sites and 1 anion vacancy, in a cell of 32 formula units, stress-free", "what_changes": "the element X", "about": "These values are gathered from the members' own records, and the series may have further members that aren't given here. A pair of members is compared in the methods that have both. The methods disagree on it if two put it in opposite orders, each by more than any stated margin, and it's otherwise too close to tell if one is within that margin. Signs are counted likewise. A percentage is null where the mean size is within the margin. Agreement between methods doesn't show that they're right.", "quantities": [{"quantity": "the polar phase's mean static permittivity", "methods_and_checks": ["DFT, for one domain at 0 K, from structures that the learned potential PET-MAD proposed. Each functional has its own relaxations. Against measurements, the static permittivity of stress-free cells in r²SCAN+rVV10 had errors of −31 to +145% (8 values) in HfO2 and its alloys and −11 to +27% (6 values) in ZrO2 and its alloys."], "members": [{"member": "Al", "r²SCAN+rVV10": 26.2, "r²SCAN": 27.1, "PBEsol": 27.2, "LDA": 25.3, "HSE06": 26.4}, {"member": "Y", "r²SCAN+rVV10": 24.3, "r²SCAN": 25.3, "PBEsol": 25.6, "LDA": 24.0, "HSE06": 24.7}, {"member": "La", "r²SCAN+rVV10": 25.1, "r²SCAN": 26.1, "PBEsol": 26.6, "LDA": 24.9, "HSE06": 25.1}, {"member": "Gd", "r²SCAN+rVV10": 24.8, "r²SCAN": 25.9, "PBEsol": 26.2, "LDA": 24.6, "HSE06": 25.6}], "agreement": {"margin": 0.3, "all methods": {"on_each_member's_sign": {"agree": 4, "disagree": 0}, "on_each_pair's_order": {"agree": 5, "disagree": 1}}, "r²SCAN against r²SCAN+rVV10": {"on_each_member's_sign": {"agree": 4, "disagree": 0}, "on_each_pair's_order": {"agree": 5, "disagree": 0, "too_close_to_tell": 1}, "mean_difference": 1.0, "mean_absolute_difference_as_percent_of_the_mean_size": 4.0, "mean_absolute_difference_in_changes_between_members_as_percent_of_their_mean_size": 10.0}, "PBEsol against r²SCAN+rVV10": {"on_each_member's_sign": {"agree": 4, "disagree": 0}, "on_each_pair's_order": {"agree": 5, "disagree": 0, "too_close_to_tell": 1}, "mean_difference": 1.3, "mean_absolute_difference_as_percent_of_the_mean_size": 5.2, "mean_absolute_difference_in_changes_between_members_as_percent_of_their_mean_size": 26.7}, "LDA against r²SCAN+rVV10": {"on_each_member's_sign": {"agree": 4, "disagree": 0}, "on_each_pair's_order": {"agree": 5, "disagree": 0, "too_close_to_tell": 1}, "mean_difference": -0.4, "mean_absolute_difference_as_percent_of_the_mean_size": 1.6, "mean_absolute_difference_in_changes_between_members_as_percent_of_their_mean_size": 36.7}, "HSE06 against r²SCAN+rVV10": {"on_each_member's_sign": {"agree": 4, "disagree": 0}, "on_each_pair's_order": {"agree": 5, "disagree": 0, "too_close_to_tell": 1}, "mean_difference": 0.35, "mean_absolute_difference_as_percent_of_the_mean_size": 1.4, "mean_absolute_difference_in_changes_between_members_as_percent_of_their_mean_size": 43.3}}}, {"quantity": "the polar phase's e33, in C/m²", "methods_and_checks": ["DFT, for one domain at 0 K, from structures that the learned potential PET-MAD proposed. Each functional has its own relaxations. Signs are for an axis along the polarisation, as counted from the fluorite structure. This quantity wasn't checked against measurements in HfO2 or ZrO2."], "members": [{"member": "Al", "r²SCAN+rVV10": -1.68, "r²SCAN": -1.54, "PBEsol": -1.38, "LDA": -1.4, "HSE06": -1.49}, {"member": "Y", "r²SCAN+rVV10": -1.25, "r²SCAN": -1.25, "PBEsol": -1.2, "LDA": -1.32, "HSE06": -1.56}, {"member": "La", "r²SCAN+rVV10": -1.63, "r²SCAN": -1.57, "PBEsol": -1.49, "LDA": -1.66, "HSE06": -1.51}, {"member": "Gd", "r²SCAN+rVV10": -1.22, "r²SCAN": -1.29, "PBEsol": -1.17, "LDA": -1.25, "HSE06": -1.9}], "agreement": {"margin": 0.015, "all methods": {"on_each_member's_sign": {"agree": 4, "disagree": 0}, "on_each_pair's_order": {"agree": 0, "disagree": 6}}, "r²SCAN against r²SCAN+rVV10": {"on_each_member's_sign": {"agree": 4, "disagree": 0}, "on_each_pair's_order": {"agree": 4, "disagree": 2}, "mean_difference": 0.0325, "mean_absolute_difference_as_percent_of_the_mean_size": 4.7, "mean_absolute_difference_in_changes_between_members_as_percent_of_their_mean_size": 39.2}, "PBEsol against r²SCAN+rVV10": {"on_each_member's_sign": {"agree": 4, "disagree": 0}, "on_each_pair's_order": {"agree": 5, "disagree": 1}, "mean_difference": 0.135, "mean_absolute_difference_as_percent_of_the_mean_size": 9.3, "mean_absolute_difference_in_changes_between_members_as_percent_of_their_mean_size": 47.7}, "LDA against r²SCAN+rVV10": {"on_each_member's_sign": {"agree": 4, "disagree": 0}, "on_each_pair's_order": {"agree": 5, "disagree": 1}, "mean_difference": 0.0375, "mean_absolute_difference_as_percent_of_the_mean_size": 7.1, "mean_absolute_difference_in_changes_between_members_as_percent_of_their_mean_size": 59.7}, "HSE06 against r²SCAN+rVV10": {"on_each_member's_sign": {"agree": 4, "disagree": 0}, "on_each_pair's_order": {"agree": 0, "disagree": 6}, "mean_difference": -0.17, "mean_absolute_difference_as_percent_of_the_mean_size": 22.5, "mean_absolute_difference_in_changes_between_members_as_percent_of_their_mean_size": 172.7}}}, {"quantity": "the polar phase's d33 with its plane clamped, in pm/V", "methods_and_checks": ["DFT, for one domain at 0 K, from structures that the learned potential PET-MAD proposed. Each functional has its own relaxations. Signs are for an axis along the polarisation, as counted from the fluorite structure. This quantity wasn't checked against measurements in HfO2 or ZrO2."], "members": [{"member": "Al", "note": "Its own record lists a doubt. The polar phase's softest strain has a modulus of 48 GPa in r²SCAN+rVV10, 43 GPa in r²SCAN, 52 GPa in PBEsol, 67 GPa in LDA and 40 GPa in HSE06, so the constants d that involve it are uncertain.", "r²SCAN+rVV10": -4.55, "r²SCAN": -4.11, "PBEsol": -3.64, "LDA": -3.5, "HSE06": -3.87}, {"member": "Y", "r²SCAN+rVV10": -3.24, "r²SCAN": -3.26, "PBEsol": -3.22, "LDA": -3.41, "HSE06": -4.23}, {"member": "La", "r²SCAN+rVV10": -4.63, "r²SCAN": -4.49, "PBEsol": -4.34, "LDA": -4.64, "HSE06": -4.19}, {"member": "Gd", "note": "Its own record lists a doubt. The polar phase's softest strain has a modulus of 76 GPa in r²SCAN+rVV10, 66 GPa in r²SCAN, 71 GPa in PBEsol, 78 GPa in LDA and 36 GPa in HSE06, so the constants d that involve it are uncertain.", "r²SCAN+rVV10": -3.19, "r²SCAN": -3.42, "PBEsol": -3.17, "LDA": -3.26, "HSE06": -6.08}], "agreement": {"margin": 0.05, "all methods": {"on_each_member's_sign": {"agree": 4, "disagree": 0}, "on_each_pair's_order": {"agree": 1, "disagree": 4, "too_close_to_tell": 1}}, "r²SCAN against r²SCAN+rVV10": {"on_each_member's_sign": {"agree": 4, "disagree": 0}, "on_each_pair's_order": {"agree": 5, "disagree": 0, "too_close_to_tell": 1}, "mean_difference": 0.0825, "mean_absolute_difference_as_percent_of_the_mean_size": 5.3, "mean_absolute_difference_in_changes_between_members_as_percent_of_their_mean_size": 38.5}, "PBEsol against r²SCAN+rVV10": {"on_each_member's_sign": {"agree": 4, "disagree": 0}, "on_each_pair's_order": {"agree": 5, "disagree": 0, "too_close_to_tell": 1}, "mean_difference": 0.31, "mean_absolute_difference_as_percent_of_the_mean_size": 7.9, "mean_absolute_difference_in_changes_between_members_as_percent_of_their_mean_size": 52.2}, "LDA against r²SCAN+rVV10": {"on_each_member's_sign": {"agree": 4, "disagree": 0}, "on_each_pair's_order": {"agree": 5, "disagree": 0, "too_close_to_tell": 1}, "mean_difference": 0.2, "mean_absolute_difference_as_percent_of_the_mean_size": 8.3, "mean_absolute_difference_in_changes_between_members_as_percent_of_their_mean_size": 66.1}, "HSE06 against r²SCAN+rVV10": {"on_each_member's_sign": {"agree": 4, "disagree": 0}, "on_each_pair's_order": {"agree": 1, "disagree": 3, "too_close_to_tell": 2}, "mean_difference": -0.69, "mean_absolute_difference_as_percent_of_the_mean_size": 32.0, "mean_absolute_difference_in_changes_between_members_as_percent_of_their_mean_size": 215.6}}}, {"quantity": "the tetragonal phase's mean static permittivity", "methods_and_checks": ["DFT, for one domain at 0 K, from structures that the learned potential PET-MAD proposed. Each functional has its own relaxations. Against measurements, the static permittivity of stress-free cells in r²SCAN+rVV10 had errors of −31 to +145% (8 values) in HfO2 and its alloys and −11 to +27% (6 values) in ZrO2 and its alloys."], "members": [{"member": "Al", "note": "In every method the tetragonal cell has distorted with the cell's own period, and only 47% of the Hf and Zr that could have eight bonds keep them. That can halve its permittivity.", "r²SCAN+rVV10": 30.2, "r²SCAN": 31.6, "PBEsol": 31.7, "LDA": 29.5, "HSE06": 30.6}, {"member": "Y", "r²SCAN+rVV10": 38.9, "r²SCAN": 44.6, "PBEsol": 41.1, "LDA": 35.1, "HSE06": 39.9}, {"member": "La", "note": "In every method the tetragonal cell has distorted with the cell's own period, and only 67 to 75% of the Hf and Zr that could have eight bonds keep them. That can halve its permittivity.", "r²SCAN+rVV10": 44.4, "r²SCAN": 55.5, "PBEsol": 43.7, "LDA": 36.1, "HSE06": 42.2}, {"member": "Gd", "r²SCAN+rVV10": 40.3, "r²SCAN": 47.0, "PBEsol": 42.5, "LDA": 35.8, "HSE06": 43.1}], "agreement": {"margin": 0.4, "all methods": {"on_each_member's_sign": {"agree": 4, "disagree": 0}, "on_each_pair's_order": {"agree": 5, "disagree": 1}}, "r²SCAN against r²SCAN+rVV10": {"on_each_member's_sign": {"agree": 4, "disagree": 0}, "on_each_pair's_order": {"agree": 6, "disagree": 0}, "mean_difference": 6.23, "mean_absolute_difference_as_percent_of_the_mean_size": 16.2, "mean_absolute_difference_in_changes_between_members_as_percent_of_their_mean_size": 68.4}, "PBEsol against r²SCAN+rVV10": {"on_each_member's_sign": {"agree": 4, "disagree": 0}, "on_each_pair's_order": {"agree": 6, "disagree": 0}, "mean_difference": 1.3, "mean_absolute_difference_as_percent_of_the_mean_size": 4.3, "mean_absolute_difference_in_changes_between_members_as_percent_of_their_mean_size": 21.4}, "LDA against r²SCAN+rVV10": {"on_each_member's_sign": {"agree": 4, "disagree": 0}, "on_each_pair's_order": {"agree": 5, "disagree": 0, "too_close_to_tell": 1}, "mean_difference": -4.32, "mean_absolute_difference_as_percent_of_the_mean_size": 11.2, "mean_absolute_difference_in_changes_between_members_as_percent_of_their_mean_size": 53.4}, "HSE06 against r²SCAN+rVV10": {"on_each_member's_sign": {"agree": 4, "disagree": 0}, "on_each_pair's_order": {"agree": 5, "disagree": 1}, "mean_difference": 0.5, "mean_absolute_difference_as_percent_of_the_mean_size": 4.2, "mean_absolute_difference_in_changes_between_members_as_percent_of_their_mean_size": 35.5}}}, {"quantity": "the monoclinic phase's mean static permittivity", "methods_and_checks": ["DFT, for one domain at 0 K, from structures that the learned potential PET-MAD proposed. Each functional has its own relaxations. Against measurements, the static permittivity of stress-free cells in r²SCAN+rVV10 had errors of −31 to +145% (8 values) in HfO2 and its alloys and −11 to +27% (6 values) in ZrO2 and its alloys."], "members": [{"member": "Al", "r²SCAN+rVV10": 19.0, "r²SCAN": 19.3, "PBEsol": 19.9, "LDA": 18.7, "HSE06": 18.6}, {"member": "Y", "r²SCAN+rVV10": 18.6, "r²SCAN": 19.0, "PBEsol": 19.5, "LDA": 18.5, "HSE06": 18.3}, {"member": "La", "r²SCAN+rVV10": 19.6, "r²SCAN": 20.1, "PBEsol": 20.5, "LDA": 19.3, "HSE06": 19.4}, {"member": "Gd", "r²SCAN+rVV10": 18.8, "r²SCAN": 19.2, "PBEsol": 19.7, "LDA": 18.6, "HSE06": 18.5}], "agreement": {"margin": 0.2, "all methods": {"on_each_member's_sign": {"agree": 4, "disagree": 0}, "on_each_pair's_order": {"agree": 3, "disagree": 0, "too_close_to_tell": 3}}, "r²SCAN against r²SCAN+rVV10": {"on_each_member's_sign": {"agree": 4, "disagree": 0}, "on_each_pair's_order": {"agree": 4, "disagree": 0, "too_close_to_tell": 2}, "mean_difference": 0.4, "mean_absolute_difference_as_percent_of_the_mean_size": 2.1, "mean_absolute_difference_in_changes_between_members_as_percent_of_their_mean_size": 18.7}, "PBEsol against r²SCAN+rVV10": {"on_each_member's_sign": {"agree": 4, "disagree": 0}, "on_each_pair's_order": {"agree": 4, "disagree": 0, "too_close_to_tell": 2}, "mean_difference": 0.9, "mean_absolute_difference_as_percent_of_the_mean_size": 4.7, "mean_absolute_difference_in_changes_between_members_as_percent_of_their_mean_size": 0.0}, "LDA against r²SCAN+rVV10": {"on_each_member's_sign": {"agree": 4, "disagree": 0}, "on_each_pair's_order": {"agree": 3, "disagree": 0, "too_close_to_tell": 3}, "mean_difference": -0.225, "mean_absolute_difference_as_percent_of_the_mean_size": 1.2, "mean_absolute_difference_in_changes_between_members_as_percent_of_their_mean_size": 21.9}, "HSE06 against r²SCAN+rVV10": {"on_each_member's_sign": {"agree": 4, "disagree": 0}, "on_each_pair's_order": {"agree": 4, "disagree": 0, "too_close_to_tell": 2}, "mean_difference": -0.3, "mean_absolute_difference_as_percent_of_the_mean_size": 1.6, "mean_absolute_difference_in_changes_between_members_as_percent_of_their_mean_size": 18.7}}}]}